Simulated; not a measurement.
{"material": "TiAl₂ on 3C-SiC(001)", "family": "contacts to silicon carbide", "design": {"semiconductor": "3C-SiC", "face": "(001)", "contact": "TiAl2"}, "name": "TiAl₂ on 3C-SiC(001)", "semiconductor": "3C-SiC", "semiconductor_face": "(001)", "contact": "TiAl2", "contact_structure": "relaxed from COD 1528043", "contact_space_group": "Cmmm", "spin": "none, so any magnetic order is left out", "terminating_element": null, "segregated_element": null, "method": "Periodic cells of alternating semiconductor and contact, each with two interfaces and its own orientation of the contact, which takes the strain. The learned potential PET-MAD chose each cell's endings and arrangement. Our DFT code then relaxed all but the semiconductor's middle in r²SCAN (PAW, 480 eV). A barrier joins r²SCAN's Fermi level to the bulk's HSE06 band edges through the electrostatic potential in that middle, with spin–orbit coupling in the valence edge. It and the interface energy are means of the cell's two interfaces. The interface energy is against the bulk semiconductor and the strained contact, whose strain energy is the learned potential's, at the chemical potentials given, which are in the middle of any range that is left free, and against the pure element for any added atoms. That with no reservoir has each cell at the potentials that favour it least, of those that the two crystals allow. A relaxation has settled once its forces are under 0.12 eV/Å and the next step promises under 0.03 eV, or once they are under 0.35 eV/Å and two steps have gained under 0.03 eV.", "check_against_measurements": {"summary": "This method failed its comparison with measurements on such contacts. Against 8 published barriers of cleanly laid or reacted contacts on bare 6H-SiC, it was 0.39 eV off (root mean square), and 0.18 eV too high on average. Seven more, on oxygen-covered 3C-SiC, were 0.71 eV too low. Over all 15, the difference between two contacts was 0.51 eV off, which is worse than the 0.41 eV of predicting none, and had the right sign in only 12 of 23 pairs that differ by 0.2 eV or more. Most compounds, and interface energies, are unchecked. The calculated gaps are 0.11 to 0.14 eV under the measured ones in Hara's thesis (Kyoto University). So these values are this method's, and aren't known to be a real contact's.", "properties": {}}, "notes": ["every interface is clean and at 0 K; the search lets the outer 3 to 4 Å of each crystal mix, which for a reactive metal can take up most or all of the contact, as that may be only 11 Å thick", "the search is short and can miss the lowest arrangement, and the barriers have no image lowering or band bending", "the k-mesh is shifted to leave out the zone's centre, so states at a band's very edge aren't sampled; a negative barrier means that the Fermi level lies in the band, and its size is rough", "VASP supplied the band edges' small steps from the k-mesh to the true extrema, and the spin–orbit shift"], "electron_barrier_eV": 0.34, "hole_barrier_eV": 1.88, "hse06_band_gap_eV": 2.22, "interface_energy_J_per_m2": 2.24, "interface_energy_with_no_reservoir_J_per_m2": 2.58, "values_are": "means over the cells", "cells_without_a_result": 0, "barrier_standard_error_eV": 0.16, "barrier_standard_error_is": "from the 0.27 eV by which such a contact's cells usually scatter", "chemical_potentials_against_the_elements_eV": {"Si": -0.36, "C": -0.36, "Ti": -0.71, "Al": -0.36}, "cells": [{"contact_face": "(001)", "contact_strains_percent": [4.9, 2.0], "area_angstrom2": 75.8, "formula": "C77Al48Si80Ti25", "electron_barrier_eV": 0.39, "hole_barrier_eV": 1.83, "interface_energy_J_per_m2": 2.1, "k_mesh": [4, 4, 1], "largest_force_eV_per_angstrom": 0.048, "relaxation_settled": true, "thickest_mixed_layer_angstrom": 0.1, "contact_atoms": 73, "contact_atoms_over_3.6_angstrom_from_the_semiconductors": 49, "structure_from_the_learned_potential": {"lattice_angstrom": [[6.157, 6.157, 0.0], [-6.157, 6.157, 0.0], [-1.822, 3.361, 38.069]], "species": ["Ti", "Ti", "Ti", "Ti", "Ti", "Al", "Al", "Al", "Ti", "Al", "Al", "Al", "Al", "Al", "Al", "Al", "Al", "Al", "Ti", "Si", "Si", "Si", "Si", "Si", "Si", "Si", "Si", "C", "C", "C", "C", "C", "C", "C", "C", "Si", "Si", "Si", "Si", "Si", "Si", "Si", "Si", "C", "C", "C", "C", "C", "C", "C", "C", "Si", "Si", "Si", "Si", "Si", "Si", "Si", "Si", "C", "C", "C", "C", "C", "C", "C", "C", "Si", "Si", "Si", "Si", "Si", "Si", "Si", "Si", "C", "C", "C", "C", "C", "C", "C", "C", "Si", "Si", "Si", "Si", "Si", "Si", "Si", "Si", "C", "C", "C", "C", "C", "C", "C", "C", "Si", "Si", "Si", "Si", "Si", "Si", "Si", "Si", "C", "C", "C", "C", "C", "C", "C", "C", "Si", "Si", "Si", "Si", "Si", "Si", "Si", "Si", "C", "C", "C", "C", "C", "C", "C", "C", "Si", "Si", "Si", "Si", "Si", "Si", "Si", "Si", "C", "C", "C", "C", "C", "C", "C", "C", "Si", "Si", "Si", "Si", "Si", "Si", "Si", "Si", "C", "C", "C", "C", "C", "C", "C", "C", "Si", "Si", "Si", "Si", "Si", "Si", "Si", "Si", "C", "C", "C", "C", "Al", "C", "Ti", "Al", "Ti", "Ti", "Ti", "Ti", "Al", "Ti", "Al", "Al", "Al", "Al", "Al", "Al", "Al", "Al", "Al", "Ti", "Ti", "Ti", "Ti", "Ti", "Ti", "Al", "Al", "Al", "Al", "Al", "Al", "Al", "Al", "Al", "Al", "Al", "Al", "Ti", "Ti", "Ti", "Ti", "Ti", "Ti", "Al", "Al", "Al", "Al", "Al", "Al", "Al", "Al", "Al", "Al", "Al", "Al"], "cartesian_positions_angstrom": [[2.027, 2.586, -14.654], [-2.063, 2.586, -14.653], [-0.015, 8.73, -14.647], [-2.066, 6.419, -14.619], [2.031, 6.421, -14.619], [-4.118, 4.483, -14.593], [4.085, 4.485, -14.588], [-0.02, 4.524, -14.54], [-0.014, 0.231, -14.519], [-2.09, 8.504, -12.794], [2.054, 8.499, -12.792], [-4.091, 6.621, -12.77], [4.062, 6.621, -12.768], [1.982, 4.498, -12.69], [-2.024, 4.497, -12.689], [-0.018, 2.361, -12.651], [-0.021, 6.798, -12.54], [-0.012, 10.398, -12.545], [-0.006, 0.112, -11.015], [-4.335, 4.557, -10.404], [4.328, 4.555, -10.405], [-1.774, 7.712, -10.356], [1.77, 7.717, -10.354], [-4.266, 7.747, -10.339], [4.261, 7.747, -10.338], [1.859, 4.619, -10.301], [-1.863, 4.618, -10.301], [1.561, 6.165, -9.281], [-4.656, 6.16, -9.279], [-1.564, 6.163, -9.281], [4.652, 6.16, -9.279], [1.572, 3.097, -9.249], [-1.544, 9.224, -9.25], [-1.573, 3.097, -9.249], [1.542, 9.226, -9.247], [-0.0, 3.078, -8.217], [-0.001, 6.161, -8.216], [-0.001, 9.24, -8.2], [3.103, 6.165, -8.17], [-3.105, 6.164, -8.17], [-3.063, 9.238, -8.134], [-6.158, 6.159, -8.133], [3.062, 9.24, -8.133], [-0.001, 4.62, -7.116], [-0.001, 7.693, -7.106], [-0.001, 1.556, -7.09], [-0.001, 10.768, -7.083], [3.088, 4.63, -7.072], [3.084, 7.694, -7.069], [-3.086, 7.693, -7.069], [-3.09, 4.63, -7.071], [1.533, 4.624, -5.999], [-1.534, 4.624, -5.999], [-1.533, 7.691, -5.994], [1.532, 7.691, -5.994], [-1.537, 1.545, -5.984], [-1.536, 10.776, -5.981], [1.535, 1.545, -5.984], [1.534, 10.777, -5.981], [-1.538, 3.086, -4.904], [-1.536, 6.157, -4.904], [-4.622, 6.161, -4.899], [1.537, 3.085, -4.904], [1.535, 6.156, -4.904], [1.537, 9.233, -4.904], [-1.538, 9.233, -4.904], [4.621, 6.161, -4.899], [0.0, 0.0, -3.81], [0.0, 3.079, -3.81], [-3.079, 3.079, -3.81], [-3.079, 6.157, -3.81], [3.079, 3.079, -3.81], [3.079, 6.157, -3.81], [0.0, 6.157, -3.81], [0.0, 9.236, -3.81], [0.0, 1.539, -2.721], [0.0, 4.618, -2.721], [-3.079, 4.618, -2.721], [-3.079, 7.696, -2.721], [3.079, 4.618, -2.721], [3.079, 7.696, -2.721], [0.0, 7.696, -2.721], [0.0, 10.775, -2.721], [1.539, 10.775, -1.633], [1.539, 1.539, -1.633], [4.618, 7.696, -1.633], [-1.539, 4.618, -1.633], [-1.539, 7.696, -1.633], [4.618, 4.618, -1.633], [1.539, 4.618, -1.633], [1.539, 7.696, -1.633], [-4.618, 6.157, -0.544], [1.539, 3.079, -0.544], [-1.539, 3.079, -0.544], [-1.539, 6.157, -0.544], [-1.539, 9.236, -0.544], [4.618, 6.157, -0.544], [1.539, 6.157, -0.544], [1.539, 9.236, -0.544], [-3.079, 3.079, 0.544], [-3.079, 6.157, 0.544], [0.0, 0.0, 0.544], [0.0, 3.079, 0.544], [0.0, 6.157, 0.544], [0.0, 9.236, 0.544], [3.079, 3.079, 0.544], [3.079, 6.157, 0.544], [-3.079, 4.618, 1.633], [-3.079, 7.696, 1.633], [0.0, 1.539, 1.633], [0.0, 4.618, 1.633], [0.0, 7.696, 1.633], [0.0, 10.775, 1.633], [3.079, 4.618, 1.633], [3.079, 7.696, 1.633], [4.618, 7.696, 2.721], [-1.539, 4.618, 2.721], [-4.618, 4.618, 2.721], [1.539, 1.539, 2.721], [1.539, 4.618, 2.721], [1.539, 7.696, 2.721], [-1.539, 7.696, 2.721], [4.618, 4.618, 2.721], [-1.539, 3.079, 3.81], [-1.539, 6.157, 3.81], [-4.618, 6.157, 3.81], [1.539, 3.079, 3.81], [1.539, 6.157, 3.81], [1.539, 9.236, 3.81], [-1.539, 9.236, 3.81], [4.618, 6.157, 3.81], [-0.0, 0.0, 4.898], [-0.0, 3.072, 4.898], [-3.073, 3.07, 4.9], [-3.082, 6.158, 4.899], [3.076, 3.073, 4.902], [3.084, 6.16, 4.9], [-0.0, 6.156, 4.891], [-0.001, 9.237, 4.893], [-0.006, 7.696, 5.98], [0.002, 4.617, 5.981], [-3.083, 4.615, 5.98], [3.082, 4.619, 5.986], [0.002, 10.776, 5.989], [-0.004, 1.534, 6.0], [3.104, 7.692, 6.008], [-3.096, 7.69, 6.009], [1.54, 7.698, 7.049], [-1.542, 4.608, 7.054], [1.542, 4.616, 7.064], [-1.54, 7.694, 7.071], [4.619, 4.62, 7.073], [-4.615, 4.613, 7.072], [1.506, 1.53, 7.109], [-1.506, 1.53, 7.129], [1.551, 6.185, 8.132], [1.543, 9.208, 8.146], [-1.544, 6.144, 8.15], [-1.554, 9.233, 8.15], [1.518, 3.081, 8.183], [-1.537, 3.104, 8.186], [-4.632, 6.144, 8.204], [4.641, 6.125, 8.23], [0.016, 5.974, 9.2], [-0.002, 9.402, 9.22], [3.071, 3.093, 9.233], [-3.067, 6.158, 9.239], [3.059, 9.229, 9.248], [3.057, 6.176, 9.258], [-0.009, 3.389, 9.305], [0.03, 11.939, 9.346], [-3.205, 4.625, 10.366], [2.948, 4.664, 10.38], [3.271, 7.716, 10.38], [-2.981, 7.706, 10.398], [-0.959, 7.621, 11.09], [-6.011, 6.137, 11.225], [0.592, 5.003, 11.431], [0.267, 1.989, 11.583], [0.351, 10.118, 11.633], [4.168, 6.153, 11.689], [-2.205, 3.398, 11.72], [-3.809, 6.141, 11.735], [1.847, 7.711, 11.778], [2.843, 3.223, 11.794], [-1.73, 5.656, 13.571], [0.035, 7.882, 13.63], [0.217, 12.008, 13.69], [2.243, 5.663, 13.693], [2.214, 10.03, 13.72], [0.219, 3.725, 13.744], [-1.699, 10.104, 13.744], [4.296, 7.855, 13.761], [-3.917, 7.808, 13.835], [0.225, 9.792, 15.649], [-1.876, 3.625, 15.66], [2.3, 3.62, 15.667], [0.194, 5.933, 15.611], [4.316, 5.952, 15.681], [-3.885, 5.917, 15.691], [2.225, 7.843, 15.616], [0.204, 1.71, 15.681], [-1.832, 7.847, 15.644], [0.214, 7.849, 17.595], [4.303, 7.862, 17.608], [-3.89, 7.858, 17.612], [0.21, 3.85, 17.603], [-1.832, 10.002, 17.607], [2.256, 9.998, 17.616], [0.21, 11.875, 17.628], [-1.832, 5.72, 17.605], [2.252, 5.719, 17.603], [0.212, 9.772, 19.557], [-1.84, 3.622, 19.548], [2.264, 3.622, 19.554], [0.211, 5.94, 19.57], [4.316, 5.942, 19.562], [-3.887, 5.942, 19.567], [2.263, 7.862, 19.558], [0.209, 1.711, 19.558], [-1.837, 7.861, 19.553], [0.218, 7.869, 21.51], [4.318, 7.879, 21.518], [-3.896, 7.87, 21.507], [0.197, 3.841, 21.512], [-1.84, 9.995, 21.504], [2.279, 9.998, 21.512], [0.219, 11.876, 21.497], [-1.84, 5.719, 21.517], [2.258, 5.719, 21.499]]}, "structure_relaxed_in_r2scan": {"lattice_angstrom": [[6.157, 6.157, 0.0], [-6.157, 6.157, 0.0], [-1.814, 3.381, 38.015]], "species": ["Ti", "Ti", "Ti", "Ti", "Ti", "Al", "Al", "Al", "Ti", "Al", "Al", "Al", "Al", "Al", "Al", "Al", "Al", "Al", "Ti", "Si", "Si", "Si", "Si", "Si", "Si", "Si", "Si", "C", "C", "C", "C", "C", "C", "C", "C", "Si", "Si", "Si", "Si", "Si", "Si", "Si", "Si", "C", "C", "C", "C", "C", "C", "C", "C", "Si", "Si", "Si", "Si", "Si", "Si", "Si", "Si", "C", "C", "C", "C", "C", "C", "C", "C", "Si", "Si", "Si", "Si", "Si", "Si", "Si", "Si", "C", "C", "C", "C", "C", "C", "C", "C", "Si", "Si", "Si", "Si", "Si", "Si", "Si", "Si", "C", "C", "C", "C", "C", "C", "C", "C", "Si", "Si", "Si", "Si", "Si", "Si", "Si", "Si", "C", "C", "C", "C", "C", "C", "C", "C", "Si", "Si", "Si", "Si", "Si", "Si", "Si", "Si", "C", "C", "C", "C", "C", "C", "C", "C", "Si", "Si", "Si", "Si", "Si", "Si", "Si", "Si", "C", "C", "C", "C", "C", "C", "C", "C", "Si", "Si", "Si", "Si", "Si", "Si", "Si", "Si", "C", "C", "C", "C", "C", "C", "C", "C", "Si", "Si", "Si", "Si", "Si", "Si", "Si", "Si", "C", "C", "C", "C", "Al", "C", "Ti", "Al", "Ti", "Ti", "Ti", "Ti", "Al", "Ti", "Al", "Al", "Al", "Al", "Al", "Al", "Al", "Al", "Al", "Ti", "Ti", "Ti", "Ti", "Ti", "Ti", "Al", "Al", "Al", "Al", "Al", "Al", "Al", "Al", "Al", "Al", "Al", "Al", "Ti", "Ti", "Ti", "Ti", "Ti", "Ti", "Al", "Al", "Al", "Al", "Al", "Al", "Al", "Al", "Al", "Al", "Al", "Al"], "cartesian_positions_angstrom": [[2.029, 2.578, -14.636], [-2.085, 2.571, -14.636], [-0.027, 8.726, -14.657], [-2.095, 6.358, -14.627], [2.039, 6.361, -14.62], [-4.131, 4.453, -14.561], [4.079, 4.456, -14.56], [-0.028, 4.468, -14.595], [-0.022, 0.161, -14.5], [-2.044, 8.437, -12.804], [1.988, 8.431, -12.797], [-4.114, 6.604, -12.768], [4.073, 6.6, -12.764], [1.918, 4.472, -12.675], [-1.972, 4.472, -12.676], [-0.032, 2.308, -12.704], [-0.036, 6.704, -12.705], [-0.023, 10.372, -12.526], [-0.006, 0.11, -11.026], [-4.329, 4.58, -10.356], [4.325, 4.579, -10.35], [-1.801, 7.726, -10.343], [1.809, 7.733, -10.341], [-4.263, 7.727, -10.328], [4.264, 7.732, -10.323], [1.877, 4.617, -10.289], [-1.869, 4.618, -10.289], [1.563, 6.171, -9.275], [-4.647, 6.163, -9.256], [-1.563, 6.169, -9.271], [4.65, 6.164, -9.254], [1.579, 3.087, -9.248], [-1.543, 9.231, -9.235], [-1.577, 3.09, -9.245], [1.547, 9.236, -9.234], [0.002, 3.077, -8.219], [0.001, 6.163, -8.217], [0.001, 9.239, -8.195], [3.091, 6.166, -8.158], [-3.091, 6.165, -8.157], [-3.063, 9.239, -8.124], [-6.156, 6.158, -8.133], [3.065, 9.242, -8.123], [0.001, 4.62, -7.116], [0.001, 7.694, -7.101], [0.001, 1.554, -7.089], [0.001, 10.77, -7.079], [3.086, 4.631, -7.065], [3.082, 7.694, -7.061], [-3.082, 7.694, -7.061], [-3.085, 4.632, -7.062], [1.531, 4.624, -5.997], [-1.53, 4.624, -5.997], [-1.529, 7.692, -5.991], [1.531, 7.692, -5.991], [-1.535, 1.546, -5.984], [-1.535, 10.777, -5.98], [1.536, 1.546, -5.984], [1.535, 10.777, -5.98], [-1.536, 3.085, -4.902], [-1.534, 6.156, -4.9], [-4.622, 6.161, -4.897], [1.536, 3.085, -4.902], [1.534, 6.156, -4.9], [1.537, 9.233, -4.901], [-1.537, 9.234, -4.901], [4.623, 6.161, -4.897], [0.0, 0.0, -3.81], [0.0, 3.079, -3.81], [-3.079, 3.079, -3.81], [-3.079, 6.157, -3.81], [3.079, 3.079, -3.81], [3.079, 6.157, -3.81], [0.0, 6.157, -3.81], [0.0, 9.236, -3.81], [0.0, 1.539, -2.721], [0.0, 4.618, -2.721], [-3.079, 4.618, -2.721], [-3.079, 7.696, -2.721], [3.079, 4.618, -2.721], [3.079, 7.696, -2.721], [0.0, 7.696, -2.721], [0.0, 10.775, -2.721], [1.539, 10.775, -1.633], [1.539, 1.539, -1.633], [4.618, 7.696, -1.633], [-1.539, 4.618, -1.633], [-1.539, 7.696, -1.633], [4.618, 4.618, -1.633], [1.539, 4.618, -1.633], [1.539, 7.696, -1.633], [-4.618, 6.157, -0.544], [1.539, 3.079, -0.544], [-1.539, 3.079, -0.544], [-1.539, 6.157, -0.544], [-1.539, 9.236, -0.544], [4.618, 6.157, -0.544], [1.539, 6.157, -0.544], [1.539, 9.236, -0.544], [-3.079, 3.079, 0.544], [-3.079, 6.157, 0.544], [0.0, 0.0, 0.544], [0.0, 3.079, 0.544], [0.0, 6.157, 0.544], [0.0, 9.236, 0.544], [3.079, 3.079, 0.544], [3.079, 6.157, 0.544], [-3.079, 4.618, 1.633], [-3.079, 7.696, 1.633], [0.0, 1.539, 1.633], [0.0, 4.618, 1.633], [0.0, 7.696, 1.633], [0.0, 10.775, 1.633], [3.079, 4.618, 1.633], [3.079, 7.696, 1.633], [4.618, 7.696, 2.721], [-1.539, 4.618, 2.721], [-4.618, 4.618, 2.721], [1.539, 1.539, 2.721], [1.539, 4.618, 2.721], [1.539, 7.696, 2.721], [-1.539, 7.696, 2.721], [4.618, 4.618, 2.721], [-1.539, 3.079, 3.81], [-1.539, 6.157, 3.81], [-4.618, 6.157, 3.81], [1.539, 3.079, 3.81], [1.539, 6.157, 3.81], [1.539, 9.236, 3.81], [-1.539, 9.236, 3.81], [4.618, 6.157, 3.81], [0.0, 0.005, 4.902], [-0.0, 3.077, 4.902], [-3.074, 3.071, 4.9], [-3.082, 6.162, 4.898], [3.076, 3.074, 4.901], [3.083, 6.164, 4.9], [-0.0, 6.158, 4.896], [-0.0, 9.237, 4.896], [-0.005, 7.697, 5.984], [0.004, 4.621, 5.986], [-3.078, 4.617, 5.969], [3.08, 4.621, 5.975], [0.004, 10.777, 5.986], [-0.004, 1.543, 6.0], [3.1, 7.694, 6.008], [-3.096, 7.695, 6.007], [1.538, 7.697, 7.062], [-1.546, 4.611, 7.055], [1.549, 4.621, 7.068], [-1.542, 7.697, 7.076], [4.614, 4.626, 7.06], [-4.603, 4.616, 7.061], [1.506, 1.544, 7.111], [-1.509, 1.542, 7.13], [1.552, 6.177, 8.146], [1.55, 9.217, 8.137], [-1.548, 6.145, 8.147], [-1.554, 9.245, 8.14], [1.526, 3.096, 8.191], [-1.538, 3.115, 8.189], [-4.628, 6.149, 8.179], [4.641, 6.128, 8.206], [0.008, 5.95, 9.208], [0.004, 9.421, 9.201], [3.08, 3.113, 9.236], [-3.079, 6.167, 9.232], [3.06, 9.249, 9.252], [3.073, 6.189, 9.258], [-0.008, 3.404, 9.327], [0.031, 11.93, 9.292], [-3.227, 4.644, 10.348], [2.981, 4.676, 10.375], [3.257, 7.726, 10.365], [-2.968, 7.724, 10.38], [-0.972, 7.663, 11.054], [-6.037, 6.165, 11.129], [0.526, 5.238, 11.582], [0.206, 1.983, 11.586], [0.322, 10.192, 11.616], [4.171, 6.158, 11.691], [-2.218, 3.446, 11.719], [-3.823, 6.158, 11.718], [1.91, 7.768, 11.823], [2.783, 3.253, 11.783], [-1.796, 5.634, 13.616], [0.011, 7.821, 13.574], [0.216, 11.951, 13.771], [2.278, 5.652, 13.718], [2.192, 10.0, 13.726], [0.21, 3.718, 13.739], [-1.71, 10.075, 13.735], [4.296, 7.859, 13.734], [-3.932, 7.805, 13.805], [0.219, 9.753, 15.651], [-1.897, 3.595, 15.658], [2.31, 3.589, 15.661], [0.193, 5.913, 15.596], [4.316, 5.946, 15.673], [-3.892, 5.913, 15.686], [2.226, 7.82, 15.616], [0.206, 1.698, 15.679], [-1.834, 7.82, 15.648], [0.209, 7.823, 17.587], [4.296, 7.842, 17.603], [-3.895, 7.842, 17.615], [0.211, 3.831, 17.595], [-1.835, 9.979, 17.609], [2.252, 9.975, 17.61], [0.209, 11.856, 17.623], [-1.832, 5.702, 17.603], [2.253, 5.701, 17.599], [0.214, 9.742, 19.556], [-1.846, 3.596, 19.538], [2.26, 3.595, 19.562], [0.208, 5.932, 19.57], [4.31, 5.934, 19.563], [-3.888, 5.929, 19.573], [2.26, 7.84, 19.542], [0.206, 1.689, 19.538], [-1.835, 7.841, 19.542], [0.227, 7.848, 21.475], [4.318, 7.866, 21.479], [-3.909, 7.845, 21.475], [0.189, 3.825, 21.491], [-1.84, 9.982, 21.484], [2.284, 9.98, 21.493], [0.217, 11.862, 21.478], [-1.84, 5.689, 21.498], [2.257, 5.701, 21.477]]}}, {"contact_face": "(010)", "contact_strains_percent": [-0.5, -2.4], "area_angstrom2": 75.8, "formula": "C72Al60Si80Ti30", "electron_barrier_eV": 0.48, "hole_barrier_eV": 1.74, "interface_energy_J_per_m2": 2.21, "k_mesh": [4, 4, 1], "largest_force_eV_per_angstrom": 0.091, "relaxation_settled": true, "thickest_mixed_layer_angstrom": 0.0, "contact_atoms": 90, "contact_atoms_over_3.6_angstrom_from_the_semiconductors": 70, "structure_from_the_learned_potential": {"lattice_angstrom": [[6.157, 6.157, 0.0], [-6.157, 6.157, 0.0], [2.262, -1.999, 40.179]], "species": ["Al", "Al", "Al", "Al", "Al", "Al", "Al", "Al", "Al", "Al", "Ti", "Ti", "Ti", "Al", "Ti", "Al", "Al", "Al", "Ti", "Al", "Si", "Si", "Si", "Si", "Si", "Si", "Si", "Si", "C", "C", "C", "C", "C", "C", "C", "C", "Si", "Si", "Si", "Si", "Si", "Si", "Si", "Si", "C", "C", "C", "C", "C", "C", "C", "C", "Si", "Si", "Si", "Si", "Si", "Si", "Si", "Si", "C", "C", "C", "C", "C", "C", "C", "C", "Si", "Si", "Si", "Si", "Si", "Si", "Si", "Si", "C", "C", "C", "C", "C", "C", "C", "C", "Si", "Si", "Si", "Si", "Si", "Si", "Si", "Si", "C", "C", "C", "C", "C", "C", "C", "C", "Si", "Si", "Si", "Si", "Si", "Si", "Si", "Si", "C", "C", "C", "C", "C", "C", "C", "C", "Si", "Si", "Si", "Si", "Si", "Si", "Si", "Si", "C", "C", "C", "C", "C", "C", "C", "C", "Si", "Si", "Si", "Si", "Si", "Si", "Si", "Si", "C", "C", "C", "C", "C", "C", "C", "C", "Si", "Si", "Si", "Si", "Si", "Si", "Si", "Si", "C", "C", "C", "C", "C", "C", "C", "C", "Si", "Si", "Si", "Si", "Si", "Si", "Si", "Si", "Al", "Al", "Al", "Ti", "Ti", "Al", "Ti", "Ti", "Al", "Ti", "Al", "Al", "Al", "Al", "Al", "Al", "Al", "Al", "Al", "Al", "Ti", "Ti", "Ti", "Ti", "Ti", "Al", "Al", "Al", "Al", "Al", "Al", "Al", "Al", "Al", "Al", "Ti", "Ti", "Ti", "Ti", "Ti", "Al", "Al", "Al", "Al", "Al", "Al", "Al", "Al", "Al", "Al", "Ti", "Ti", "Ti", "Ti", "Ti", "Al", "Al", "Al", "Al", "Al", "Al", "Al", "Al", "Al", "Al", "Ti", "Ti", "Ti", "Ti", "Ti"], "cartesian_positions_angstrom": [[0.355, 2.909, -14.597], [2.821, 4.155, -14.578], [4.056, 7.813, -14.574], [-0.914, 5.394, -14.567], [0.374, 9.051, -14.546], [1.61, 6.593, -14.545], [-2.116, 7.821, -14.54], [-3.339, 4.154, -14.537], [5.273, 5.385, -14.52], [-4.552, 6.612, -14.527], [0.867, 4.75, -12.714], [-1.522, 9.653, -12.699], [2.314, 8.366, -12.64], [0.952, 10.906, -12.644], [-0.227, 1.167, -12.634], [-1.515, 3.514, -12.623], [2.198, 2.377, -12.56], [-0.155, 7.262, -12.487], [-2.692, 6.013, -12.473], [3.393, 5.867, -12.342], [-1.474, 1.544, -10.428], [-1.223, 4.667, -10.395], [1.272, 1.499, -10.377], [-1.216, 10.792, -10.355], [1.34, 7.679, -10.338], [-1.298, 7.713, -10.327], [1.35, 4.63, -10.303], [1.285, 10.771, -10.258], [-1.529, 3.094, -9.316], [1.524, 3.05, -9.281], [4.615, 6.176, -9.279], [-1.521, 6.169, -9.265], [-1.533, 9.251, -9.258], [-4.619, 6.173, -9.24], [1.523, 9.227, -9.226], [1.54, 6.158, -9.223], [-3.084, 9.231, -8.204], [-3.067, 3.087, -8.206], [-3.07, 6.162, -8.19], [3.086, 6.159, -8.184], [-0.01, 3.073, -8.17], [6.143, 6.174, -8.151], [0.01, 6.162, -8.137], [-0.007, 9.238, -8.135], [-3.075, 4.621, -7.102], [3.092, 7.706, -7.098], [-3.072, 7.699, -7.097], [3.075, 4.612, -7.1], [-0.006, 4.611, -7.078], [-0.004, 1.549, -7.069], [-0.009, 10.788, -7.071], [-0.002, 7.7, -7.059], [-4.614, 4.623, -5.995], [1.542, 4.616, -5.994], [-4.612, 7.7, -5.993], [1.551, 7.701, -5.991], [-1.545, 4.617, -5.99], [4.607, 4.618, -5.988], [-1.543, 1.544, -5.985], [-1.544, 7.698, -5.983], [-1.542, 3.082, -4.898], [-1.542, 6.156, -4.9], [-4.616, 6.16, -4.904], [1.541, 3.08, -4.902], [1.542, 6.158, -4.905], [1.542, 9.24, -4.904], [-1.542, 9.238, -4.899], [4.614, 6.158, -4.901], [0.0, 0.0, -3.81], [0.0, 3.079, -3.81], [-3.079, 3.079, -3.81], [-3.079, 6.157, -3.81], [3.079, 3.079, -3.81], [3.079, 6.157, -3.81], [0.0, 6.157, -3.81], [0.0, 9.236, -3.81], [0.0, 1.539, -2.721], [0.0, 4.618, -2.721], [-3.079, 4.618, -2.721], [-3.079, 7.696, -2.721], [3.079, 4.618, -2.721], [3.079, 7.696, -2.721], [0.0, 7.696, -2.721], [0.0, 10.775, -2.721], [1.539, 10.775, -1.633], [1.539, 1.539, -1.633], [4.618, 7.696, -1.633], [-1.539, 4.618, -1.633], [-1.539, 7.696, -1.633], [4.618, 4.618, -1.633], [1.539, 4.618, -1.633], [1.539, 7.696, -1.633], [-4.618, 6.157, -0.544], [1.539, 3.079, -0.544], [-1.539, 3.079, -0.544], [-1.539, 6.157, -0.544], [-1.539, 9.236, -0.544], [4.618, 6.157, -0.544], [1.539, 6.157, -0.544], [1.539, 9.236, -0.544], [-3.079, 3.079, 0.544], [-3.079, 6.157, 0.544], [0.0, 0.0, 0.544], [0.0, 3.079, 0.544], [0.0, 6.157, 0.544], [0.0, 9.236, 0.544], [3.079, 3.079, 0.544], [3.079, 6.157, 0.544], [-3.079, 4.618, 1.633], [-3.079, 7.696, 1.633], [0.0, 1.539, 1.633], [0.0, 4.618, 1.633], [0.0, 7.696, 1.633], [0.0, 10.775, 1.633], [3.079, 4.618, 1.633], [3.079, 7.696, 1.633], [4.618, 7.696, 2.721], [-1.539, 4.618, 2.721], [-4.618, 4.618, 2.721], [1.539, 1.539, 2.721], [1.539, 4.618, 2.721], [1.539, 7.696, 2.721], [-1.539, 7.696, 2.721], [4.618, 4.618, 2.721], [-1.539, 3.079, 3.81], [-1.539, 6.157, 3.81], [-4.618, 6.157, 3.81], [1.539, 3.079, 3.81], [1.539, 6.157, 3.81], [1.539, 9.236, 3.81], [-1.539, 9.236, 3.81], [4.618, 6.157, 3.81], [0.003, -0.004, 4.894], [-0.001, 3.087, 4.901], [-3.079, 3.08, 4.907], [-3.08, 6.153, 4.9], [3.079, 3.07, 4.903], [3.082, 6.149, 4.894], [-0.003, 6.152, 4.891], [0.002, 9.239, 4.901], [-0.006, 7.686, 5.972], [0.005, 1.535, 5.972], [3.082, 7.683, 5.988], [3.09, 4.612, 5.99], [-0.011, 4.631, 6.002], [-3.085, 7.681, 6.001], [0.011, 10.783, 6.001], [-3.084, 4.627, 6.009], [1.527, 7.672, 7.055], [-1.518, 1.528, 7.056], [1.548, 4.628, 7.07], [-1.53, 7.674, 7.074], [1.519, 1.541, 7.08], [-1.528, 10.759, 7.084], [-1.556, 4.638, 7.112], [-4.615, 4.63, 7.11], [1.526, 3.093, 8.129], [1.533, 9.224, 8.129], [-1.526, 3.065, 8.137], [-1.508, 9.216, 8.149], [4.632, 6.141, 8.154], [1.529, 6.141, 8.181], [-1.55, 6.175, 8.233], [-4.648, 6.176, 8.235], [3.076, 8.925, 9.157], [-3.082, 9.075, 9.188], [3.096, 6.472, 9.219], [0.006, 3.217, 9.234], [0.034, 8.987, 9.238], [-3.102, 6.512, 9.33], [6.104, 6.122, 9.339], [0.012, 6.089, 9.366], [2.141, 5.126, 11.287], [0.7, 1.618, 11.298], [-0.538, 10.18, 11.378], [0.628, 7.674, 11.478], [-4.154, 5.258, 11.494], [-1.712, 6.397, 11.512], [-0.342, 4.111, 11.555], [4.475, 6.466, 11.567], [3.252, 8.97, 11.571], [-2.953, 8.766, 11.624], [1.356, 9.542, 13.405], [2.602, 7.083, 13.417], [0.148, 11.992, 13.442], [-1.052, 2.161, 13.436], [3.843, 4.613, 13.442], [0.188, 5.854, 13.466], [1.395, 3.382, 13.464], [-2.309, 4.607, 13.476], [-1.079, 8.299, 13.476], [-3.571, 7.033, 13.488], [-2.926, 8.924, 15.351], [4.464, 6.466, 15.34], [0.782, 7.699, 15.353], [-0.457, 3.98, 15.359], [-4.174, 5.209, 15.367], [2.005, 5.228, 15.548], [3.23, 8.918, 15.534], [-0.469, 10.154, 15.545], [-1.692, 6.454, 15.551], [0.767, 1.526, 15.554], [1.388, 3.377, 17.437], [2.618, 7.071, 17.435], [-1.08, 8.302, 17.436], [-2.309, 4.608, 17.438], [0.148, 11.997, 17.439], [3.848, 4.607, 17.628], [-1.079, 2.146, 17.626], [1.384, 9.534, 17.626], [0.155, 5.838, 17.63], [-3.542, 7.07, 17.632], [4.465, 6.454, 19.536], [-0.46, 3.991, 19.537], [-4.155, 5.222, 19.537], [0.771, 7.686, 19.536], [-2.923, 8.917, 19.537], [2.001, 5.225, 19.537], [3.232, 8.919, 19.537], [-0.462, 10.15, 19.537], [-1.694, 6.456, 19.537], [0.768, 1.53, 19.537], [3.85, 4.604, 21.444], [-1.076, 2.142, 21.442], [1.388, 9.531, 21.447], [0.157, 5.839, 21.442], [-3.538, 7.07, 21.444], [2.618, 7.071, 21.635], [-2.309, 4.606, 21.633], [0.154, 11.994, 21.633], [-1.074, 8.299, 21.636], [1.387, 3.375, 21.632], [2.001, 5.224, 23.526], [3.238, 8.915, 23.54], [-0.458, 10.144, 23.52], [-1.684, 6.455, 23.524], [0.762, 1.527, 23.523], [4.453, 6.451, 23.716], [-0.466, 3.998, 23.703], [-4.152, 5.208, 23.717], [0.791, 7.685, 23.73], [-2.924, 8.921, 23.717]]}, "structure_relaxed_in_r2scan": {"lattice_angstrom": [[6.157, 6.157, 0.0], [-6.157, 6.157, 0.0], [2.21, -1.973, 40.187]], "species": ["Al", "Al", "Al", "Al", "Al", "Al", "Al", "Al", "Al", "Al", "Ti", "Ti", "Ti", "Al", "Ti", "Al", "Al", "Al", "Ti", "Al", "Si", "Si", "Si", "Si", "Si", "Si", "Si", "Si", "C", "C", "C", "C", "C", "C", "C", "C", "Si", "Si", "Si", "Si", "Si", "Si", "Si", "Si", "C", "C", "C", "C", "C", "C", "C", "C", "Si", "Si", "Si", "Si", "Si", "Si", "Si", "Si", "C", "C", "C", "C", "C", "C", "C", "C", "Si", "Si", "Si", "Si", "Si", "Si", "Si", "Si", "C", "C", "C", "C", "C", "C", "C", "C", "Si", "Si", "Si", "Si", "Si", "Si", "Si", "Si", "C", "C", "C", "C", "C", "C", "C", "C", "Si", "Si", "Si", "Si", "Si", "Si", "Si", "Si", "C", "C", "C", "C", "C", "C", "C", "C", "Si", "Si", "Si", "Si", "Si", "Si", "Si", "Si", "C", "C", "C", "C", "C", "C", "C", "C", "Si", "Si", "Si", "Si", "Si", "Si", "Si", "Si", "C", "C", "C", "C", "C", "C", "C", "C", "Si", "Si", "Si", "Si", "Si", "Si", "Si", "Si", "C", "C", "C", "C", "C", "C", "C", "C", "Si", "Si", "Si", "Si", "Si", "Si", "Si", "Si", "Al", "Al", "Al", "Ti", "Ti", "Al", "Ti", "Ti", "Al", "Ti", "Al", "Al", "Al", "Al", "Al", "Al", "Al", "Al", "Al", "Al", "Ti", "Ti", "Ti", "Ti", "Ti", "Al", "Al", "Al", "Al", "Al", "Al", "Al", "Al", "Al", "Al", "Ti", "Ti", "Ti", "Ti", "Ti", "Al", "Al", "Al", "Al", "Al", "Al", "Al", "Al", "Al", "Al", "Ti", "Ti", "Ti", "Ti", "Ti", "Al", "Al", "Al", "Al", "Al", "Al", "Al", "Al", "Al", "Al", "Ti", "Ti", "Ti", "Ti", "Ti"], "cartesian_positions_angstrom": [[0.395, 2.89, -14.596], [2.862, 4.124, -14.542], [4.104, 7.784, -14.578], [-0.856, 5.38, -14.596], [0.423, 9.026, -14.534], [1.65, 6.57, -14.556], [-2.067, 7.808, -14.557], [-3.285, 4.13, -14.571], [5.32, 5.36, -14.522], [-4.505, 6.598, -14.546], [0.901, 4.732, -12.713], [-1.459, 9.626, -12.674], [2.356, 8.337, -12.646], [1.049, 10.892, -12.655], [-0.208, 1.15, -12.645], [-1.472, 3.504, -12.65], [2.238, 2.32, -12.546], [-0.112, 7.232, -12.471], [-2.615, 5.985, -12.578], [3.432, 5.832, -12.338], [-1.45, 1.547, -10.413], [-1.216, 4.665, -10.422], [1.235, 1.518, -10.373], [-1.265, 10.765, -10.316], [1.377, 7.695, -10.332], [-1.32, 7.73, -10.332], [1.356, 4.639, -10.299], [1.226, 10.772, -10.26], [-1.529, 3.103, -9.314], [1.514, 3.058, -9.273], [4.606, 6.176, -9.265], [-1.521, 6.168, -9.28], [-1.541, 9.236, -9.216], [-4.643, 6.182, -9.25], [1.5, 9.234, -9.219], [1.528, 6.168, -9.213], [-3.098, 9.224, -8.187], [-3.075, 3.094, -8.213], [-3.081, 6.162, -8.205], [3.076, 6.161, -8.176], [-0.018, 3.079, -8.164], [6.134, 6.176, -8.14], [0.001, 6.167, -8.133], [-0.015, 9.234, -8.111], [-3.08, 4.625, -7.105], [3.088, 7.711, -7.097], [-3.08, 7.69, -7.092], [3.067, 4.614, -7.091], [-0.012, 4.616, -7.072], [-0.009, 1.552, -7.063], [-0.013, 10.789, -7.06], [-0.006, 7.695, -7.044], [-4.614, 4.624, -5.994], [1.536, 4.617, -5.991], [-4.616, 7.697, -5.991], [1.55, 7.701, -5.988], [-1.551, 4.619, -5.992], [4.602, 4.62, -5.985], [-1.548, 1.548, -5.985], [-1.552, 7.695, -5.981], [-1.544, 3.083, -4.896], [-1.544, 6.155, -4.897], [-4.616, 6.159, -4.9], [1.541, 3.079, -4.9], [1.543, 6.158, -4.901], [1.542, 9.241, -4.902], [-1.544, 9.237, -4.897], [4.611, 6.161, -4.898], [0.0, 0.0, -3.81], [0.0, 3.079, -3.81], [-3.079, 3.079, -3.81], [-3.079, 6.157, -3.81], [3.079, 3.079, -3.81], [3.079, 6.157, -3.81], [0.0, 6.157, -3.81], [0.0, 9.236, -3.81], [0.0, 1.539, -2.721], [0.0, 4.618, -2.721], [-3.079, 4.618, -2.721], [-3.079, 7.696, -2.721], [3.079, 4.618, -2.721], [3.079, 7.696, -2.721], [0.0, 7.696, -2.721], [0.0, 10.775, -2.721], [1.539, 10.775, -1.633], [1.539, 1.539, -1.633], [4.618, 7.696, -1.633], [-1.539, 4.618, -1.633], [-1.539, 7.696, -1.633], [4.618, 4.618, -1.633], [1.539, 4.618, -1.633], [1.539, 7.696, -1.633], [-4.618, 6.157, -0.544], [1.539, 3.079, -0.544], [-1.539, 3.079, -0.544], [-1.539, 6.157, -0.544], [-1.539, 9.236, -0.544], [4.618, 6.157, -0.544], [1.539, 6.157, -0.544], [1.539, 9.236, -0.544], [-3.079, 3.079, 0.544], [-3.079, 6.157, 0.544], [0.0, 0.0, 0.544], [0.0, 3.079, 0.544], [0.0, 6.157, 0.544], [0.0, 9.236, 0.544], [3.079, 3.079, 0.544], [3.079, 6.157, 0.544], [-3.079, 4.618, 1.633], [-3.079, 7.696, 1.633], [0.0, 1.539, 1.633], [0.0, 4.618, 1.633], [0.0, 7.696, 1.633], [0.0, 10.775, 1.633], [3.079, 4.618, 1.633], [3.079, 7.696, 1.633], [4.618, 7.696, 2.721], [-1.539, 4.618, 2.721], [-4.618, 4.618, 2.721], [1.539, 1.539, 2.721], [1.539, 4.618, 2.721], [1.539, 7.696, 2.721], [-1.539, 7.696, 2.721], [4.618, 4.618, 2.721], [-1.539, 3.079, 3.81], [-1.539, 6.157, 3.81], [-4.618, 6.157, 3.81], [1.539, 3.079, 3.81], [1.539, 6.157, 3.81], [1.539, 9.236, 3.81], [-1.539, 9.236, 3.81], [4.618, 6.157, 3.81], [0.003, -0.006, 4.893], [-0.002, 3.09, 4.901], [-3.08, 3.079, 4.908], [-3.081, 6.154, 4.902], [3.077, 3.068, 4.902], [3.082, 6.148, 4.896], [-0.003, 6.152, 4.894], [0.004, 9.234, 4.9], [-0.006, 7.684, 5.97], [0.005, 1.538, 5.961], [3.081, 7.683, 5.987], [3.085, 4.606, 5.984], [-0.01, 4.631, 6.005], [-3.088, 7.682, 6.001], [0.017, 10.776, 5.992], [-3.081, 4.625, 6.006], [1.525, 7.671, 7.054], [-1.512, 1.526, 7.048], [1.549, 4.624, 7.072], [-1.533, 7.671, 7.072], [1.51, 1.54, 7.076], [-1.525, 10.748, 7.067], [-1.558, 4.637, 7.114], [-4.612, 4.627, 7.109], [1.526, 3.085, 8.138], [1.532, 9.217, 8.135], [-1.518, 3.06, 8.143], [-1.513, 9.21, 8.145], [4.642, 6.129, 8.119], [1.532, 6.143, 8.175], [-1.551, 6.174, 8.228], [-4.653, 6.176, 8.227], [3.082, 8.924, 9.162], [-3.073, 9.091, 9.201], [3.122, 6.453, 9.19], [-0.003, 3.265, 9.24], [0.031, 9.002, 9.242], [-3.11, 6.466, 9.345], [6.093, 6.049, 9.33], [0.015, 6.113, 9.368], [2.156, 5.175, 11.276], [0.698, 1.616, 11.295], [-0.516, 10.2, 11.357], [0.598, 7.684, 11.48], [-4.121, 5.275, 11.538], [-1.721, 6.42, 11.536], [-0.314, 4.137, 11.555], [4.484, 6.508, 11.534], [3.244, 9.005, 11.568], [-2.973, 8.785, 11.624], [1.35, 9.552, 13.417], [2.605, 7.092, 13.402], [0.148, 12.011, 13.434], [-1.046, 2.181, 13.429], [3.849, 4.629, 13.415], [0.189, 5.87, 13.48], [1.393, 3.403, 13.459], [-2.304, 4.625, 13.472], [-1.082, 8.306, 13.474], [-3.579, 7.059, 13.503], [-2.924, 8.941, 15.336], [4.46, 6.477, 15.326], [0.788, 7.705, 15.345], [-0.464, 4.001, 15.354], [-4.171, 5.221, 15.35], [2.007, 5.238, 15.559], [3.23, 8.929, 15.536], [-0.468, 10.161, 15.542], [-1.692, 6.469, 15.562], [0.766, 1.545, 15.562], [1.387, 3.386, 17.442], [2.624, 7.08, 17.432], [-1.08, 8.312, 17.438], [-2.314, 4.618, 17.436], [0.148, 12.006, 17.435], [3.844, 4.611, 17.642], [-1.075, 2.16, 17.635], [1.384, 9.54, 17.639], [0.156, 5.85, 17.648], [-3.542, 7.076, 17.647], [4.464, 6.464, 19.535], [-0.462, 3.995, 19.538], [-4.159, 5.227, 19.54], [0.771, 7.693, 19.54], [-2.924, 8.924, 19.541], [2.004, 5.233, 19.54], [3.233, 8.924, 19.538], [-0.463, 10.154, 19.536], [-1.694, 6.46, 19.539], [0.769, 1.535, 19.538], [3.85, 4.619, 21.43], [-1.075, 2.15, 21.436], [1.379, 9.533, 21.44], [0.154, 5.843, 21.43], [-3.539, 7.075, 21.433], [2.616, 7.076, 21.642], [-2.31, 4.611, 21.636], [0.154, 11.999, 21.637], [-1.08, 8.304, 21.644], [1.389, 3.382, 21.635], [2.003, 5.23, 23.518], [3.233, 8.914, 23.541], [-0.464, 10.144, 23.523], [-1.694, 6.466, 23.526], [0.766, 1.531, 23.522], [4.448, 6.452, 23.731], [-0.472, 4.006, 23.708], [-4.157, 5.208, 23.718], [0.786, 7.69, 23.764], [-2.925, 8.924, 23.735]]}}, {"contact_face": "(110)", "contact_strains_percent": [2.9, -3.0], "area_angstrom2": 75.8, "formula": "C72Al36Si80Ti21", "electron_barrier_eV": 0.16, "hole_barrier_eV": 2.06, "interface_energy_J_per_m2": 2.41, "rough_electron_barriers_at_the_semiconductors_upper_and_lower_faces_from_the_field_in_its_middle_eV": [0.09, 0.23], "k_mesh": [4, 2, 1], "largest_force_eV_per_angstrom": 0.074, "relaxation_settled": true, "thickest_mixed_layer_angstrom": 0.0, "contact_atoms": 57, "contact_atoms_over_3.6_angstrom_from_the_semiconductors": 36, "structure_from_the_learned_potential": {"lattice_angstrom": [[6.157, 0.0, 0.0], [0.0, 12.314, 0.0], [2.307, -4.522, 33.59]], "species": ["Al", "Al", "Al", "Al", "Al", "Al", "Al", "Al", "Al", "Ti", "Ti", "Ti", "Al", "Al", "Al", "Ti", "Ti", "Si", "Si", "Si", "Si", "Si", "Si", "Si", "Si", "C", "C", "C", "C", "C", "C", "C", "C", "Si", "Si", "Si", "Si", "Si", "Si", "Si", "Si", "C", "C", "C", "C", "C", "C", "C", "C", "Si", "Si", "Si", "Si", "Si", "Si", "Si", "Si", "C", "C", "C", "C", "C", "C", "C", "C", "Si", "Si", "Si", "Si", "Si", "Si", "Si", "Si", "C", "C", "C", "C", "C", "C", "C", "C", "Si", "Si", "Si", "Si", "Si", "Si", "Si", "Si", "C", "C", "C", "C", "C", "C", "C", "C", "Si", "Si", "Si", "Si", "Si", "Si", "Si", "Si", "C", "C", "C", "C", "C", "C", "C", "C", "Si", "Si", "Si", "Si", "Si", "Si", "Si", "Si", "C", "C", "C", "C", "C", "C", "C", "C", "Si", "Si", "Si", "Si", "Si", "Si", "Si", "Si", "C", "C", "C", "C", "C", "C", "C", "C", "Si", "Si", "Si", "Si", "Si", "Si", "Si", "Si", "C", "C", "C", "C", "C", "C", "C", "C", "Si", "Si", "Si", "Si", "Si", "Si", "Si", "Si", "Ti", "Ti", "Ti", "Ti", "Al", "Al", "Al", "Al", "Al", "Al", "Al", "Al", "Al", "Ti", "Ti", "Ti", "Al", "Al", "Al", "Ti", "Ti", "Ti", "Al", "Al", "Al", "Al", "Al", "Al", "Al", "Al", "Al", "Ti", "Ti", "Ti", "Al", "Al", "Al", "Ti", "Ti", "Ti"], "cartesian_positions_angstrom": [[2.699, 10.78, -14.698], [2.585, 6.659, -14.624], [2.581, 2.596, -14.615], [0.656, 0.601, -13.997], [0.657, 8.654, -14.004], [0.501, 4.63, -13.952], [4.843, 6.66, -13.186], [4.847, 10.783, -13.171], [4.84, 2.598, -13.177], [2.945, 4.629, -12.7], [3.007, 0.681, -12.662], [3.004, 8.568, -12.66], [1.368, 10.783, -12.609], [1.13, 6.57, -12.296], [1.128, 2.688, -12.29], [6.062, 0.196, -11.395], [6.062, 9.054, -11.392], [4.354, 4.621, -10.468], [4.256, 10.78, -10.4], [1.832, 4.622, -10.372], [4.303, 7.653, -10.365], [4.302, 1.592, -10.362], [1.846, 10.78, -10.259], [1.851, 1.537, -10.242], [1.852, 7.708, -10.244], [4.595, 6.125, -9.306], [4.595, 3.12, -9.304], [4.637, 9.24, -9.29], [4.636, 0.006, -9.291], [1.571, 3.112, -9.239], [1.57, 6.134, -9.241], [1.497, 12.314, -9.227], [1.498, 9.246, -9.228], [6.149, 6.151, -8.221], [6.149, 3.092, -8.22], [3.095, 9.229, -8.162], [3.094, 0.017, -8.161], [6.131, 12.314, -8.151], [6.132, 9.244, -8.151], [3.097, 6.134, -8.143], [3.097, 3.111, -8.141], [6.152, 4.621, -7.11], [6.147, 1.555, -7.104], [6.148, 7.687, -7.105], [3.083, 10.78, -7.092], [3.086, 1.547, -7.08], [3.085, 7.697, -7.081], [6.146, 10.779, -7.075], [3.089, 4.622, -7.047], [1.534, 1.547, -5.997], [1.534, 7.693, -5.997], [1.53, 4.62, -5.992], [1.538, 10.777, -5.989], [4.622, 7.693, -5.987], [4.622, 1.547, -5.985], [4.631, 4.621, -5.981], [4.615, 10.777, -5.978], [1.538, 0.004, -4.909], [1.536, 3.08, -4.906], [1.536, 6.16, -4.905], [1.538, 9.235, -4.909], [4.618, 0.004, -4.902], [4.621, 3.081, -4.898], [4.621, 6.16, -4.898], [4.618, 9.235, -4.902], [3.079, 9.236, -3.81], [3.079, 0.0, -3.81], [3.079, 3.079, -3.81], [3.079, 6.157, -3.81], [6.157, 9.236, -3.81], [6.157, 0.0, -3.81], [6.157, 3.079, -3.81], [0.0, 6.157, -3.81], [3.079, 10.775, -2.721], [3.079, 1.539, -2.721], [3.079, 4.618, -2.721], [3.079, 7.696, -2.721], [6.157, 10.775, -2.721], [6.157, 1.539, -2.721], [6.157, 4.618, -2.721], [0.0, 7.696, -2.721], [4.618, 7.696, -1.633], [4.618, 10.775, -1.633], [4.618, 1.539, -1.633], [4.618, 4.618, -1.633], [1.539, 7.696, -1.633], [1.539, 10.775, -1.633], [1.539, 1.539, -1.633], [1.539, 4.618, -1.633], [4.618, 9.236, -0.544], [4.618, 0.0, -0.544], [4.618, 3.079, -0.544], [4.618, 6.157, -0.544], [1.539, 9.236, -0.544], [1.539, 0.0, -0.544], [1.539, 3.079, -0.544], [1.539, 6.157, -0.544], [0.0, 6.157, 0.544], [0.0, 9.236, 0.544], [0.0, 0.0, 0.544], [0.0, 3.079, 0.544], [3.079, 6.157, 0.544], [3.079, 9.236, 0.544], [3.079, 0.0, 0.544], [3.079, 3.079, 0.544], [0.0, 7.696, 1.633], [0.0, 10.775, 1.633], [0.0, 1.539, 1.633], [0.0, 4.618, 1.633], [3.079, 7.696, 1.633], [3.079, 10.775, 1.633], [3.079, 1.539, 1.633], [3.079, 4.618, 1.633], [1.539, 4.618, 2.721], [1.539, 7.696, 2.721], [1.539, 10.775, 2.721], [1.539, 1.539, 2.721], [4.618, 4.618, 2.721], [4.618, 7.696, 2.721], [4.618, 10.775, 2.721], [4.618, 1.539, 2.721], [1.539, 6.157, 3.81], [1.539, 9.236, 3.81], [1.539, 0.0, 3.81], [1.539, 3.079, 3.81], [4.618, 6.157, 3.81], [4.618, 9.236, 3.81], [4.618, 0.0, 3.81], [4.618, 3.079, 3.81], [3.076, 3.073, 4.9], [3.079, 6.155, 4.894], [3.08, 9.234, 4.893], [3.076, 0.003, 4.893], [6.16, 3.073, 4.894], [6.155, 6.154, 4.888], [6.158, 9.233, 4.891], [0.005, 0.001, 4.888], [0.004, 10.776, 5.976], [3.091, 10.775, 5.984], [6.149, 4.621, 5.989], [0.014, 1.532, 5.994], [6.156, 7.687, 5.994], [3.072, 4.621, 5.997], [3.068, 1.534, 6.008], [3.076, 7.692, 6.002], [1.545, 10.771, 7.046], [4.629, 1.514, 7.052], [1.523, 4.632, 7.066], [4.633, 10.792, 7.067], [1.531, 7.681, 7.073], [4.618, 4.607, 7.073], [4.622, 7.698, 7.071], [1.533, 1.535, 7.116], [1.558, 12.288, 8.159], [4.618, 3.028, 8.141], [4.651, 9.237, 8.151], [1.523, 9.228, 8.151], [1.507, 3.114, 8.173], [4.614, 6.177, 8.162], [4.645, 0.008, 8.194], [1.513, 6.141, 8.239], [3.106, 9.6, 9.143], [3.056, 3.246, 9.194], [3.104, 5.831, 9.255], [3.054, 12.071, 9.277], [0.073, 12.006, 9.27], [6.14, 9.643, 9.283], [0.002, 3.304, 9.301], [6.089, 5.847, 9.344], [1.536, 7.827, 9.963], [4.676, 1.481, 10.163], [4.615, 7.721, 10.303], [4.448, 4.282, 11.139], [2.354, 10.271, 11.456], [2.491, 2.182, 11.544], [2.574, 6.223, 11.738], [0.476, 0.185, 11.902], [0.723, 4.197, 12.121], [0.427, 8.282, 12.244], [4.754, 10.34, 12.748], [4.819, 2.175, 12.83], [4.865, 6.286, 12.892], [2.906, 0.056, 13.326], [2.912, 8.327, 13.439], [2.944, 4.231, 13.552], [1.108, 10.369, 13.954], [1.183, 2.134, 13.97], [1.181, 6.281, 14.079], [5.568, 8.324, 14.694], [5.572, 0.097, 14.568], [5.609, 4.203, 14.601], [3.686, 6.286, 15.289], [3.668, 10.374, 15.203], [3.673, 2.124, 15.225], [1.775, 8.337, 15.911], [1.762, 0.096, 15.842], [1.767, 4.197, 15.932], [6.048, 6.258, 16.517], [5.999, 10.377, 16.514], [6.009, 2.15, 16.503], [4.126, 8.339, 17.174], [4.1, 0.102, 17.157], [4.131, 4.185, 17.157], [2.392, 6.263, 17.829], [2.336, 10.387, 17.778], [2.336, 2.136, 17.776], [0.608, 8.328, 18.366], [0.55, 0.102, 18.271], [0.606, 4.197, 18.362]]}, "structure_relaxed_in_r2scan": {"lattice_angstrom": [[6.157, 0.0, 0.0], [0.0, 12.314, 0.0], [2.324, -4.533, 33.655]], "species": ["Al", "Al", "Al", "Al", "Al", "Al", "Al", "Al", "Al", "Ti", "Ti", "Ti", "Al", "Al", "Al", "Ti", "Ti", "Si", "Si", "Si", "Si", "Si", "Si", "Si", "Si", "C", "C", "C", "C", "C", "C", "C", "C", "Si", "Si", "Si", "Si", "Si", "Si", "Si", "Si", "C", "C", "C", "C", "C", "C", "C", "C", "Si", "Si", "Si", "Si", "Si", "Si", "Si", "Si", "C", "C", "C", "C", "C", "C", "C", "C", "Si", "Si", "Si", "Si", "Si", "Si", "Si", "Si", "C", "C", "C", "C", "C", "C", "C", "C", "Si", "Si", "Si", "Si", "Si", "Si", "Si", "Si", "C", "C", "C", "C", "C", "C", "C", "C", "Si", "Si", "Si", "Si", "Si", "Si", "Si", "Si", "C", "C", "C", "C", "C", "C", "C", "C", "Si", "Si", "Si", "Si", "Si", "Si", "Si", "Si", "C", "C", "C", "C", "C", "C", "C", "C", "Si", "Si", "Si", "Si", "Si", "Si", "Si", "Si", "C", "C", "C", "C", "C", "C", "C", "C", "Si", "Si", "Si", "Si", "Si", "Si", "Si", "Si", "C", "C", "C", "C", "C", "C", "C", "C", "Si", "Si", "Si", "Si", "Si", "Si", "Si", "Si", "Ti", "Ti", "Ti", "Ti", "Al", "Al", "Al", "Al", "Al", "Al", "Al", "Al", "Al", "Ti", "Ti", "Ti", "Al", "Al", "Al", "Ti", "Ti", "Ti", "Al", "Al", "Al", "Al", "Al", "Al", "Al", "Al", "Al", "Ti", "Ti", "Ti", "Al", "Al", "Al", "Ti", "Ti", "Ti"], "cartesian_positions_angstrom": [[2.671, 10.769, -14.711], [2.548, 6.636, -14.622], [2.543, 2.595, -14.612], [0.609, 0.62, -13.985], [0.616, 8.614, -13.991], [0.481, 4.623, -13.997], [4.819, 6.617, -13.187], [4.784, 10.777, -13.125], [4.822, 2.619, -13.191], [2.921, 4.62, -12.682], [2.974, 0.718, -12.541], [2.974, 8.517, -12.539], [1.325, 10.777, -12.633], [1.063, 6.52, -12.269], [1.062, 2.718, -12.266], [6.084, 0.18, -11.35], [6.075, 9.056, -11.357], [4.395, 4.618, -10.481], [4.251, 10.778, -10.437], [1.809, 4.618, -10.382], [4.308, 7.636, -10.376], [4.311, 1.598, -10.372], [1.855, 10.778, -10.3], [1.855, 1.552, -10.253], [1.851, 7.685, -10.254], [4.595, 6.128, -9.301], [4.596, 3.109, -9.3], [4.63, 9.231, -9.296], [4.63, 0.004, -9.293], [1.579, 3.105, -9.227], [1.578, 6.132, -9.229], [1.505, 12.313, -9.228], [1.506, 9.24, -9.231], [6.152, 6.152, -8.226], [6.152, 3.085, -8.225], [3.094, 9.227, -8.169], [3.094, 0.01, -8.167], [6.132, 12.313, -8.155], [6.132, 9.238, -8.157], [3.101, 6.13, -8.141], [3.102, 3.107, -8.14], [6.154, 4.618, -7.109], [6.15, 1.55, -7.098], [6.149, 7.687, -7.099], [3.083, 10.775, -7.091], [3.088, 1.542, -7.076], [3.088, 7.695, -7.078], [6.145, 10.775, -7.076], [3.095, 4.619, -7.042], [1.535, 1.543, -5.999], [1.535, 7.694, -6.0], [1.532, 4.619, -5.997], [1.536, 10.774, -5.993], [4.624, 7.693, -5.988], [4.624, 1.544, -5.988], [4.635, 4.618, -5.984], [4.616, 10.775, -5.981], [1.538, 0.001, -4.906], [1.536, 3.078, -4.904], [1.536, 6.159, -4.904], [1.538, 9.234, -4.906], [4.618, 0.002, -4.899], [4.623, 3.078, -4.896], [4.623, 6.158, -4.896], [4.618, 9.234, -4.899], [3.079, 9.236, -3.81], [3.079, 0.0, -3.81], [3.079, 3.079, -3.81], [3.079, 6.157, -3.81], [6.157, 9.236, -3.81], [6.157, 0.0, -3.81], [6.157, 3.079, -3.81], [0.0, 6.157, -3.81], [3.079, 10.775, -2.721], [3.079, 1.539, -2.721], [3.079, 4.618, -2.721], [3.079, 7.696, -2.721], [6.157, 10.775, -2.721], [6.157, 1.539, -2.721], [6.157, 4.618, -2.721], [0.0, 7.696, -2.721], [4.618, 7.696, -1.633], [4.618, 10.775, -1.633], [4.618, 1.539, -1.633], [4.618, 4.618, -1.633], [1.539, 7.696, -1.633], [1.539, 10.775, -1.633], [1.539, 1.539, -1.633], [1.539, 4.618, -1.633], [4.618, 9.236, -0.544], [4.618, 0.0, -0.544], [4.618, 3.079, -0.544], [4.618, 6.157, -0.544], [1.539, 9.236, -0.544], [1.539, 0.0, -0.544], [1.539, 3.079, -0.544], [1.539, 6.157, -0.544], [0.0, 6.157, 0.544], [0.0, 9.236, 0.544], [0.0, 0.0, 0.544], [0.0, 3.079, 0.544], [3.079, 6.157, 0.544], [3.079, 9.236, 0.544], [3.079, 0.0, 0.544], [3.079, 3.079, 0.544], [0.0, 7.696, 1.633], [0.0, 10.775, 1.633], [0.0, 1.539, 1.633], [0.0, 4.618, 1.633], [3.079, 7.696, 1.633], [3.079, 10.775, 1.633], [3.079, 1.539, 1.633], [3.079, 4.618, 1.633], [1.539, 4.618, 2.721], [1.539, 7.696, 2.721], [1.539, 10.775, 2.721], [1.539, 1.539, 2.721], [4.618, 4.618, 2.721], [4.618, 7.696, 2.721], [4.618, 10.775, 2.721], [4.618, 1.539, 2.721], [1.539, 6.157, 3.81], [1.539, 9.236, 3.81], [1.539, 0.0, 3.81], [1.539, 3.079, 3.81], [4.618, 6.157, 3.81], [4.618, 9.236, 3.81], [4.618, 0.0, 3.81], [4.618, 3.079, 3.81], [3.075, 3.077, 4.905], [3.078, 6.161, 4.898], [3.08, 9.236, 4.902], [3.074, 0.005, 4.898], [6.159, 3.077, 4.901], [6.154, 6.16, 4.895], [6.158, 9.234, 4.899], [0.005, 0.004, 4.894], [0.003, 10.776, 5.975], [3.091, 10.779, 5.984], [6.15, 4.629, 5.986], [0.014, 1.537, 5.99], [6.158, 7.69, 5.998], [3.07, 4.629, 5.99], [3.065, 1.536, 6.001], [3.075, 7.694, 6.003], [1.543, 10.78, 7.052], [4.626, 1.525, 7.049], [1.524, 4.64, 7.074], [4.633, 10.798, 7.076], [1.534, 7.684, 7.088], [4.613, 4.617, 7.075], [4.621, 7.7, 7.085], [1.531, 1.544, 7.125], [1.552, 12.3, 8.153], [4.603, 3.044, 8.106], [4.642, 9.244, 8.151], [1.528, 9.232, 8.144], [1.507, 3.127, 8.174], [4.61, 6.176, 8.162], [4.652, 0.022, 8.179], [1.525, 6.141, 8.247], [3.101, 9.627, 9.158], [3.062, 3.264, 9.203], [3.117, 5.824, 9.29], [3.068, 12.056, 9.25], [0.068, 12.008, 9.265], [6.152, 9.656, 9.273], [-0.035, 3.306, 9.282], [6.083, 5.847, 9.359], [1.512, 7.842, 9.997], [4.646, 1.511, 10.161], [4.665, 7.739, 10.339], [4.451, 4.293, 11.14], [2.377, 10.214, 11.471], [2.486, 2.108, 11.539], [2.59, 6.23, 11.751], [0.447, 0.151, 11.928], [0.763, 4.176, 12.13], [0.438, 8.292, 12.289], [4.77, 10.314, 12.77], [4.849, 2.136, 12.821], [4.894, 6.272, 12.901], [2.898, 0.026, 13.359], [2.918, 8.304, 13.493], [2.972, 4.205, 13.584], [1.124, 10.342, 14.002], [1.185, 2.103, 13.99], [1.181, 6.261, 14.108], [5.575, 8.307, 14.74], [5.59, 0.064, 14.616], [5.626, 4.171, 14.626], [3.691, 6.261, 15.337], [3.666, 10.345, 15.241], [3.689, 2.092, 15.25], [1.774, 8.305, 15.963], [1.769, 0.081, 15.867], [1.768, 4.169, 15.962], [6.052, 6.23, 16.561], [6.003, 10.355, 16.559], [6.006, 2.131, 16.54], [4.118, 8.321, 17.218], [4.087, 0.076, 17.18], [4.115, 4.151, 17.196], [2.385, 6.237, 17.889], [2.326, 10.362, 17.806], [2.329, 2.114, 17.794], [0.591, 8.301, 18.403], [0.547, 0.084, 18.276], [0.593, 4.176, 18.399]]}}], "notes_on_the_results": {"notes": ["the search could add or remove atoms at the chemical potentials given, as if from a reservoir, and the interface energy includes what that gained; had the two crystals been their only source, with pure elements left over, the same cells would give 2.58 J/m², or less if those elements reacted in turn"]}, "run_times": ["structure search with the learned potential PET-MAD, 3 runs (209 to 242 atoms): 963 to 1,358 s each on 16 vCPUs (AMD EPYC, Intel Xeon).", "r²SCAN relaxation in our DFT code, 3 runs (209 to 242 atoms): 126 to 209 s each on 16 vCPUs (AMD EPYC).", "r²SCAN single point in our DFT code (230 atoms): 1,207 s on 16 vCPUs (Intel Xeon).", "r²SCAN single point in our DFT code, 2 runs (209 to 242 atoms): 69 to 338 s each on 16 vCPUs (AMD EPYC)."]}